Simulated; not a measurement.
{"formula": "HfAu6In", "space_group": "C2/m", "property": "Bader charges", "method": {"name": "r²SCAN, with Bader's analysis of the density", "program": "our DFT code", "known_error": "In our tests on over 100 crystals, our DFT code's and VASP's mean charges of an element differed by 0.01 e in the median, and by about 0.3 e at most, in perchlorates, where our DFT code's match a calculation with all the electrons."}, "notes": ["Sites are numbered by element in the order of the structure's list, and are given only where an element's atoms differ by 0.05 e or more.", "A Bader charge is not an oxidation state: in a salt it's usually smaller, and in an alloy it also counts how the atoms share the space.", "Our own script averages the atoms' charges, and gives any maximum of the density on a bond between two like atoms of a non-metal or metalloid to those atoms.", "Electrons between the atoms, as in an electride, count as an atom's unless the density has a maximum there.", "The values leave out spin–orbit coupling."], "values": {"mean_charges_e": {"Hf": 1.95, "Au": -0.47, "In": 0.87}, "charges_of_unlike_sites_e": {"Au1": -0.41, "Au2": -0.51, "Au3": -0.49}, "mean_basin_volumes_Å3": {"Hf": 12.7, "Au": 19.5, "In": 15.8}}, "structure": {"cell": {"a": 9.261, "b": 4.183, "c": 8.341, "beta": 115.74}, "sites": [["Hf", "2a", 0, 0, 0], ["Au", "4i", 0.2454, 0, 0.366], ["Au", "4i", 0.2545, 0, 0.8822], ["Au", "4i", 0.4971, 0, 0.7518], ["In", "2c", 0, 0, 0.5]], "relaxed_in": "r²SCAN", "starting_structure": "a calculated one from the Alexandria database"}, "ground_state": {"method": "r²SCAN", "program": "our DFT code", "energy_above_hull_meV_per_atom": 30, "magnetic_order": "none"}, "run_times": {"this_property": ["Our DFT code, r²SCAN single point with Bader charges (8 atoms, 576 k-points): 18 s on 16 vCPUs (AMD EPYC)."]}}